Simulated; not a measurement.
{"formula": "Pt2AuZn5", "space_group": "I4/mmm", "property": "optical response and colour of a metal", "method": {"name": "r²SCAN", "program": "dft", "known_error": "In our tests on 21 metals, its reflectance near 633 nm missed the measured one by 4 percentage points in the median, but by 19 to 28 in copper, TiN and AuAl₂, and in an earlier test by 38 in VN."}, "notes": ["The spectrum is that of independent particles, without local fields or spin–orbit coupling. The free electrons' damping isn't calculated, but taken as 0.1 eV. The transitions between bands are smeared by 0.1 eV, and their lifetimes, which would smooth peaks and dips, are left out.", "A reflectance is a flat surface's at normal incidence, and the colour is that of its mirror reflection in daylight. They and ε are means over polarisations. The film is free-standing and has that mean ε, and the sunlight is AM1.5G. The sphere is far smaller than the wavelength, and a value for a range is a mean over photon energy. The dip is the lowest clear local minimum from 390 to 750 nm, and its place is only rough.", "The lowest plasmon is taken as the first energy at which ε₁ rises through zero with an ε₂ under 2, or under 5 if that zero is sharp. The strongest peak of energy loss can lie far higher. Over 8 eV ε₁ often grazes zero, so the plasmon can be many eV wide, and another zero could have counted. Its energy hasn't been tested against measurement."], "structure": {"cell": {"a": 4.557, "c": 11.268}, "sites": [["Pt", "4e", 0, 0, 0.2618], ["Au", "2a", 0, 0, 0], ["Zn", "2b", 0, 0, 0.5], ["Zn", "8g", 0, 0.5, 0.1287]], "relaxed_in": "r²SCAN", "starting_structure": "a calculated one from the Alexandria database"}, "values": {"unscreened_plasma_energy_of_free_electrons_eV": 7.66, "least_unscreened_plasma_energy_over_polarisations_eV": 6.87, "polarisation_of_plasmon_and_onset": "across c", "lowest_plasmon_eV": 12.56, "interband_onset_eV": null, "reflectance_percent": {"450 nm": 47, "550 nm": 76, "633 nm": 81, "650 nm": 82}, "permittivity_at_633_nm": {"ε1": -17, "ε2": 9.4}, "dip_in_reflectance": {"wavelength_nm": 420, "reflectance_percent": 41}, "interband_ε2": {"0.5 eV": 80, "0.75 eV": 41, "1 eV": 27, "1.25 eV": 30, "1.5 eV": 18, "2 eV": 8.3, "3 eV": 7.5, "5 eV": 5.9}, "plasmonic_quality_−ε1/ε2_at_633_nm": 1.9, "colour_CIELAB": {"L*": 89, "a*": -4, "b*": 22, "C*": 23}, "sunlight_absorbed_by_an_opaque_piece_percent": 23, "daylight_through_a_10_nm_film_percent": 39, "width_of_hyperbolic_range_eV": 0.0, "absorption_of_a_small_sphere_in_water_um2_per_um3": {"400 to 700 nm": 26, "700 to 1350 nm": 2.2}, "mean_interband_ε2_from_800_to_2500_nm": 36}, "ground_state": {"method": "r²SCAN", "program": "dft", "energy_above_hull_meV_per_atom": 82, "magnetic_order": "none"}, "notes_on_the_results": {"notes": ["The free electrons' plasma energy is 7.66 eV (8.0 across c and 6.9 along c). The plasmon is given for light polarised across c, where the crystal conducts best. With the transitions between bands, the lowest plasmon lies at 12.56 eV, where that polarisation's ε₁ rises through zero and ε₂, with the free electrons' part, is 1.8.", "Up to 8 eV, the mean ε₂ of the transitions between bands has a local peak of 9.1 at 3.4 eV. For light polarised across c, the ε₂ of the transitions between bands is already over 1 at 0.3 eV, the lowest energy that is looked at, so no onset is given. A clear window, in which it stays under 1 just above the plasmon, is looked for only where the plasmon lies under 5 eV.", "Between 0.5 and 5 eV, a small sphere of it in water absorbs with its most prominent peak at 2.68 eV, where its cross-section for each volume is 47 μm² per μm³ and ε is −2.0 + 5.1i for the polarisation that absorbs most. By 5 eV that cross-section has risen further, to 83. The sphere's plasmon needs ε₁ near −3.5 and a small ε₂.", "From 2.83 eV to 3.55 eV, ε₁ is negative for one polarisation and positive for another, and that is the widest of several such stretches. But to count as hyperbolic it has to be larger in size than ε₂ in both, and no such range is 0.05 eV wide. Within that stretch it comes nearest at 3.01 eV, where ε is −1.9 + 7.8i across c and 1.9 + 7.7i along c."]}, "run_times": {"this_property": ["r²SCAN single point with independent-particle optics (8 atoms, 512 k-points, 107 bands, k·p interpolation between the k-points): 73 s on 4 vCPUs (AMD EPYC)."]}}